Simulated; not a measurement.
{"formula": "Nb2Te3S", "space_group": "P3m1", "property": "orbital make-up of the electronic states", "method": {"name": "r²SCAN+rVV10, with Löwdin's projections of the states", "program": "our DFT code", "known_error": "In our tests on 61 crystals, our DFT code and VASP agreed within 0.05 eV on a centre and 1 point on a share nine times in ten, but another choice of orbitals often changes a share by 10 to 60% of itself, and typically moves a centre by 0.1 eV, or by 0.3 for an early metal's d and 0.7 for a metal's p."}, "notes": ["Our DFT code projects the states on free atoms' orbitals, made orthogonal by Löwdin's method, and our own script averages over energy, so counts and shares are approximate.", "A shell's centre is the mean energy of the middle 80% of its filled states, over all its element's atoms, and its marks are the means around their 10% and 90% points. Its count includes its share of the bonds, so a formally empty shell has one too.", "Energies are from the Fermi level, and states are counted down to −17 eV. A shell may have gaps between its marks, so its centre is a mean and needn't be a level. Weight in a distant band can pull a mark far out, and the centre too.", "Densities of states are of both spins, and are converged to about 5%, except beside narrow peaks and in dips. Those at the Fermi level are averaged over about 0.1 eV, so beside a steep edge they take in its tail.", "The rest of the states lies in shells that aren't named, such as most elements' outer s, or in no orbital, as between the atoms. Most metals' empty p shells aren't projected on, so their neighbours' counts and shares take in part of that weight.", "These states are calculated without spin–orbit coupling, which would split Te 5p.", "The remaining notes are on the crystal's structure and ground state.", "r²SCAN+rVV10 can give a metal moments that are too large, or that the real one lacks, and can choose the wrong order."], "caution": "The crystal's structure or ground state is in some doubt; see the notes after the results.", "values": {"filled_shells": {"Nb 4d": {"electrons_per_atom": 4.2, "centre_eV": -2.54, "lower_mark_eV": null, "upper_mark_eV": -0.5}, "Te 5s": {"electrons_per_atom": 1.8, "centre_eV": -11.1, "lower_mark_eV": -12.0, "upper_mark_eV": -7.1}, "Te 5p": {"electrons_per_atom": 4.1, "centre_eV": -2.72, "lower_mark_eV": -4.9, "upper_mark_eV": -0.9}, "S 3p": {"electrons_per_atom": 4.4, "centre_eV": -3.78, "lower_mark_eV": -5.2, "upper_mark_eV": -1.6}}, "states_at_the_fermi_level_per_eV_per_atom": 0.48, "mean_states_per_eV_per_atom_in_ranges_from_the_fermi_level": {"−1.5 to 0 eV": 0.75, "−0.3 to 0 eV": 0.4, "0 to 0.3 eV": 0.5, "0 to 1.5 eV": 0.27}, "shares_at_the_fermi_level_percent": {"Nb 4d": 72, "Te 5p": 12, "S 3p": 10, "Te 5s": 1, "the rest": 4}, "states_at_the_fermi_level_per_eV_per_atom_of_its_element": {"Nb 4d": 1.03, "Te 5s": 0.007, "Te 5p": 0.12, "S 3p": 0.3}}, "structure": {"cell": {"a": 3.606, "c": 13.649}, "sites": [["Nb", "1a", 0, 0, 0], ["Nb", "1a", 0, 0, 0.462], ["Te", "1b", "1/3", "2/3", 0.136], ["Te", "1b", "1/3", "2/3", 0.8635], ["Te", "1c", "2/3", "1/3", 0.6026], ["S", "1c", "2/3", "1/3", 0.3607]], "relaxed_in": "r²SCAN+rVV10", "starting_structure": "a calculated one from the Open Quantum Materials Database"}, "ground_state": {"method": "r²SCAN+rVV10", "program": "our DFT code", "energy_above_hull_meV_per_atom": 61, "magnetic_order": "ferromagnetic", "kind_of_order_is_decided_in_this_method": false}, "notes_on_the_results": {"notes": ["Part of Nb 4d lies far down, among the s bands, which pull its lower mark down to −7.2 eV, so that isn't given as a value.", "Within 1.5 eV of the Fermi level the density of states, per eV and atom and averaged over about 0.1 eV, is highest (1.12) at −1.25 eV. It stays above half of that from −2.83 to −0.83 eV, which reaches beyond those 1.5 eV. Within 1.5 eV of the Fermi level it is lowest (0.080) at +1.10 eV.", "The remaining notes are on the crystal's structure and ground state.", "The magnetic order is undecided, since the lowest states are too close to rank with confidence."]}, "run_times": {"this_property": ["Our DFT code, r²SCAN+rVV10 single point with density of states (6 atoms, 363 k-points, 2,205-point k-mesh for the density of states, spin-polarised): 53 s on 16 vCPUs (AMD EPYC)."]}}